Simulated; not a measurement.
{"formula": "Mg2ZrO4", "space_group": "C2/m", "property": "infrared spectrum", "method": {"name": "r²SCAN, from the harmonic vibrations at Γ and the Born charges", "program": "dft", "known_error": "In our tests of r²SCAN on 200 measured infrared and Raman lines of 41 crystals, half of the frequencies were within 1.6% and nine in ten within 7%, soft ones worst, but no intensity was compared with a measurement."}, "notes": ["By symmetry, the optical modes are 6Ag + 3Bg, seen in Raman spectra alone; and 3Au + 6Bu, seen in infrared spectra alone.", "Only a few kinds of bond are examined in naming a mode's motion, so it may also stretch others.", "The lines are at their harmonic, transverse frequencies. Stability away from Γ wasn't calculated. Intensities are areas, averaged over directions and for a mole of the formula as it's written. A relative one has the largest as 100, and is null where symmetry forbids the line. Brackets give the direction of the field that is absorbed. Only the main shares of the kinetic energy are given.", "The remaining notes are on the crystal's structure and ground state.", "The gap in r²SCAN is typically 20 to 30% too narrow, by our tests."], "caution": "Some of these results are doubtful; see the notes after them.", "structure": {"cell": {"a": 10.951, "b": 3.334, "c": 5.15, "beta": 106.15}, "sites": [["Mg", "4i", 0.3546, 0, 0.4812], ["Zr", "2a", 0, 0, 0], ["O", "4i", 0.1634, 0, 0.3231], ["O", "4i", 0.4485, 0, 0.2081]], "relaxed_in": "r²SCAN", "starting_structure": "a calculated one from the Alexandria database"}, "values": {"infrared_active_lines": 9, "strongest_line_cm-1": 332, "its_intensity_km_per_mol": 1352, "total_intensity_km_per_mol": 5820, "highest_polar_longitudinal_frequency_cm-1": 750, "lines": [{"frequency_cm-1": 155, "symmetry": "Au (∥ b)", "relative_intensity": 35, "raman_active": false, "kinetic_energy": "Zr 53%, Mg 26%, O 21%"}, {"frequency_cm-1": 163, "symmetry": "Ag", "relative_intensity": null, "raman_active": true, "kinetic_energy": "O 68%, Mg 32%"}, {"frequency_cm-1": 214, "symmetry": "Bu (⊥ b)", "relative_intensity": 38, "raman_active": false, "kinetic_energy": "Mg 48%, O 40%", "motion": "stretches Mg–O"}, {"frequency_cm-1": 280, "symmetry": "Bu (⊥ b)", "relative_intensity": 10, "raman_active": false, "kinetic_energy": "O 54%, Zr 34%"}, {"frequency_cm-1": 280, "symmetry": "Bg", "relative_intensity": null, "raman_active": true, "kinetic_energy": "Mg 74%, O 26%"}, {"frequency_cm-1": 331, "symmetry": "Ag", "relative_intensity": null, "raman_active": true, "kinetic_energy": "Mg 63%, O 37%"}, {"frequency_cm-1": 332, "symmetry": "Au (∥ b)", "relative_intensity": 100, "raman_active": false, "kinetic_energy": "O 82%, Mg 16%", "motion": "stretches Zr–O"}, {"frequency_cm-1": 366, "symmetry": "Bu (⊥ b)", "relative_intensity": 52, "raman_active": false, "kinetic_energy": "Zr 48%, O 40%", "motion": "stretches Zr–O"}, {"frequency_cm-1": 385, "symmetry": "Ag", "relative_intensity": null, "raman_active": true, "kinetic_energy": "O 68%, Mg 32%", "motion": "stretches Mg–O"}, {"frequency_cm-1": 407, "symmetry": "Bg", "relative_intensity": null, "raman_active": true, "kinetic_energy": "O 98%", "motion": "stretches Zr–O"}, {"frequency_cm-1": 463, "symmetry": "Bu (⊥ b)", "relative_intensity": 13, "raman_active": false, "kinetic_energy": "O 45%, Mg 43%"}, {"frequency_cm-1": 472, "symmetry": "Ag", "relative_intensity": null, "raman_active": true, "kinetic_energy": "Mg 67%, O 33%"}, {"frequency_cm-1": 495, "symmetry": "Bu (⊥ b)", "relative_intensity": 81, "raman_active": false, "kinetic_energy": "O 82%, Mg 16%", "motion": "stretches Mg–O and Zr–O"}, {"frequency_cm-1": 519, "symmetry": "Au (∥ b)", "relative_intensity": 31, "raman_active": false, "kinetic_energy": "O 66%, Mg 34%", "motion": "stretches Mg–O"}, {"frequency_cm-1": 546, "symmetry": "Bu (⊥ b)", "relative_intensity": 72, "raman_active": false, "kinetic_energy": "O 76%, Mg 21%", "motion": "stretches Mg–O"}, {"frequency_cm-1": 548, "symmetry": "Bg", "relative_intensity": null, "raman_active": true, "kinetic_energy": "O 76%, Mg 24%", "motion": "stretches Mg–O"}, {"frequency_cm-1": 631, "symmetry": "Ag", "relative_intensity": null, "raman_active": true, "kinetic_energy": "O 96%", "motion": "stretches Mg–O and Zr–O"}, {"frequency_cm-1": 722, "symmetry": "Ag", "relative_intensity": null, "raman_active": true, "kinetic_energy": "O 98%", "motion": "stretches Zr–O and Mg–O"}]}, "ground_state": {"method": "r²SCAN", "program": "dft", "energy_above_hull_meV_per_atom": 97, "magnetic_order": "none"}, "notes_on_the_results": {"notes": ["The second strongest line, at 495 cm⁻¹, is 81% as strong as the strongest, so a small error could make them change places.", "The Born charges, as means over directions and each element's atoms, are 1.99 for Mg, 4.88 for Zr and −2.21 for O. A line's dipole needn't follow from the mean Born charges, since their principal values run from 3.10 to 6.29 for Zr and from −3.30 to −1.35 for O."]}, "run_times": {"this_property": ["r²SCAN DFPT Γ-point phonons, permittivity and Born charges with their ground state (7 atoms, 120 k-points, further k-points of its own for the field's response): 23 s on 16 vCPUs (AMD EPYC)."]}}